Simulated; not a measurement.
{"material": "amorphous SiO₂/largely crystalline HfO₂ with an oxide layer of 75% Ti and 25% Tb", "family": "dipole layers between amorphous silica and largely crystalline hafnia", "design": {"dopant": "Tb", "codopant": "Ti", "share": 75}, "added_cations_1e14_per_cm2": {"Tb": 1.81, "Ti": 5.44}, "method": "Learned potentials made this structure. NEP89 quenched the two films, and PET-MAD relaxed them, and then, with every mass set to 25 u, melted the middle of the stack at 5000 K, held it at 3200 K for 4.5 ps, cooled it to 1400 K in 9 ps and then to 100 K, and relaxed it. r²SCAN in our DFT code at 500 eV (PAW, Γ point, dipole correction) then relaxed it for up to 12 steps, towards 0.12 eV/Å. Atoms tagged 0 stayed where the potentials put them, and those tagged 2 moved as one body. The undoped stacks' and crystalline oxides' values were calculated beforehand in our DFT code, with the same PAW files. A threshold shift is the vacuum step of a blank, which is the same stack with a layer of HfO₂, less this stack's. The learned potential is poor for open 4f shells, so it melted Y in place of Tb, and only the DFT relaxation tells the two apart. There Tb is trivalent, with its 4f electrons held in the core, so their levels are left out of the gap.", "check_against_measurements": "This method missed its check: for six elements, differences between mean shifts were 0.32 V off, where 0.25 was allowed and predicting no change gives 0.44. That supports a large change's direction, and not its size. The other quantities are unchecked. No measured shift was compared for Tb. Measured with Ti alone, in other stacks: about +0.25 V for 1 nm of its oxide (Maeng et al., Applied Physics Letters 96, 082905, 2010).", "limits": "There is no silicon channel, gate metal or fixed charge, and the layer was put at the interface by hand. The potentials have no explicit long-range electrostatics. PET-MAD's energies favour large dipoles more than r²SCAN's do, so it probably exaggerates differences between layers. The slab's free faces can set its gap. The melt's height is fixed by an assumed volume for each oxide, which the added thickness mostly repeats.", "note": "This is one small glass. Its step scatters from glass to glass by 0.6 to 1.2 V, depending on the layer, so only the mean of many is a prediction. A state's shares are as our DFT code divides it among the atoms, and another division would give other shares.", "caution": "Some of these results are doubtful; see the notes after them.", "zero_of_the_shifts": "The blank only adds HfO₂ to HfO₂, which should shift nothing, yet its vacuum step lies 0.26 ± 0.05 V from that of the stack with no layer, for an unknown cause. So the zero of these shifts is unsure by about that much, and those from the blank were mostly more negative than the measured ones. This layer's mean shift is negative from the blank and positive from the stack with no layer, so the calculation doesn't show which way it moves a threshold.", "threshold_shift_of_all_cells_V": {"mean": -0.127, "standard_error": 0.06, "cells": 128, "mean_from_the_stack_with_no_layer": 0.138}, "r2SCAN": {"vacuum_step_hafnia_less_silica_eV": -1.321, "slab_gap_eV": 2.946, "highest_filled_state_shares": {"Si": 0.01, "O": 0.92, "Hf": 0.03, "Ti": 0.03, "Tb": 0.02}, "lowest_empty_state_shares": {"Si": 0.01, "O": 0.22, "Hf": 0.06, "Ti": 0.71, "Tb": 0.0}, "threshold_shift_V": -0.098, "largest_force_left_eV_per_angstrom": 0.5, "dopants": {"Tb": {"effective_coordination_number": 6.16, "oxygen_bond_angstrom": 2.355, "share_of_its_oxygens_on_Si": 0.47, "share_of_its_oxygens_on_Hf": 0.6}, "Ti": {"effective_coordination_number": 4.26, "oxygen_bond_angstrom": 1.867, "share_of_its_oxygens_on_Si": 0.48, "share_of_its_oxygens_on_Hf": 0.62}}, "Si_O_Si_bridges": 38, "oxygens_on_one_Si": 20, "O_O_bonds": 0}, "structure_from_the_learned_potentials": {"cell_angstrom": [10.5, 10.5, 29.0], "elements": "Si O O Si Si Si Si O O Si Si O Si O O O O O O Si O O Si O O O O Si O Si O Si O O O O O O Si O O O Si O Si O Si Si O Si O Si Si O O Si O O O O O O O Si O Si O O O O O O O O O Hf Hf Hf O O O Hf O Hf O Hf O Hf Hf Hf O O O Hf O O Hf Hf O O Hf Hf O O O Hf O O Hf O O Hf O O O O O Hf Hf O O Hf O O Hf O O Hf Hf O O O O O O O O O O O Hf O O O O O O Ti O O O Tb Tb Ti O O O O O O O Ti Ti Ti O Ti O", "tags": "00011000001101010111011001100101111101110100111110001101111001001010101012121222221222212211211211212121112211121121212211221222211121121121112211111111111111111111111", "positions_angstrom": [[0.76, 0.581, 5.938], [4.452, 4.374, 8.104], [8.65, 3.185, 6.828], [3.642, 2.288, 11.091], [9.847, 3.618, 10.444], [4.683, 7.5, 6.638], [5.706, 1.906, 6.031], [0.191, 9.733, 6.645], [2.17, 0.05, 5.286], [8.631, 1.666, 6.238], [6.571, 7.058, 10.604], [2.729, 5.906, 9.38], [9.533, 9.768, 7.788], [8.643, 3.516, 11.571], [4.379, 6.017, 6.025], [10.144, 2.055, 10.083], [1.183, 1.844, 6.864], [9.876, 0.308, 12.017], [8.897, 5.838, 15.365], [4.024, 9.027, 14.362], [5.341, 3.475, 5.766], [5.616, 10.165, 9.504], [8.502, 3.066, 13.137], [3.704, 10.429, 7.541], [3.813, 7.754, 7.994], [4.992, 6.93, 10.308], [6.751, 10.098, 15.52], [9.352, 4.511, 7.431], [2.787, 3.875, 6.128], [9.42, 9.984, 16.766], [4.206, 8.718, 5.648], [7.753, 4.627, 15.508], [10.069, 10.028, 9.324], [1.176, 4.781, 13.69], [0.69, 4.885, 16.536], [6.304, 10.4, 12.326], [7.197, 1.58, 5.488], [7.127, 8.563, 10.814], [3.215, 4.377, 9.203], [7.016, 6.175, 11.859], [8.646, 0.603, 7.481], [3.608, 3.847, 10.668], [1.56, 3.396, 7.075], [2.054, 3.38, 8.62], [3.623, 7.252, 9.516], [7.543, 1.776, 13.421], [0.75, 5.526, 12.361], [9.502, 0.604, 10.425], [1.816, 6.684, 12.023], [7.62, 7.162, 7.787], [9.89, 1.242, 5.245], [4.726, 0.668, 8.571], [6.663, 10.1, 10.764], [2.257, 1.674, 11.646], [8.622, 8.436, 7.784], [2.514, 8.124, 12.005], [7.275, 6.592, 9.237], [3.962, 1.513, 9.709], [4.771, 2.231, 12.266], [9.582, 4.357, 9.027], [0.354, 4.46, 6.796], [2.904, 8.369, 10.44], [4.675, 0.869, 5.311], [4.265, 4.461, 6.48], [1.61, 9.355, 12.508], [3.661, 10.243, 5.916], [0.55, 4.46, 11.136], [8.454, 5.859, 7.202], [9.83, 6.307, 12.601], [5.608, 1.663, 7.648], [7.684, 4.348, 13.857], [6.298, 7.531, 6.9], [2.474, 8.776, 19.787], [6.525, 1.58, 23.752], [7.678, 8.65, 20.049], [5.087, 1.578, 22.227], [8.346, 6.876, 19.536], [10.342, 5.074, 22.222], [6.199, 10.327, 21.94], [8.97, 5.073, 23.691], [3.673, 6.834, 21.747], [10.337, 1.578, 22.224], [5.545, 0.176, 17.797], [5.084, 8.58, 22.232], [3.671, 10.332, 21.744], [7.672, 10.327, 23.325], [8.931, 3.318, 21.739], [3.85, 7.062, 19.52], [7.675, 6.826, 23.325], [7.676, 3.323, 23.323], [3.8, 8.152, 13.022], [1.1, 1.929, 16.708], [3.714, 8.584, 23.704], [8.762, 10.26, 19.605], [6.723, 7.127, 18.127], [8.925, 6.828, 21.74], [4.089, 10.225, 19.397], [8.632, 3.204, 19.633], [1.273, 8.579, 23.752], [9.914, 5.044, 20.119], [2.422, 6.828, 23.329], [0.68, 4.821, 18.54], [6.208, 3.327, 21.931], [10.112, 1.48, 20.118], [7.931, 8.025, 13.723], [3.946, 3.23, 19.55], [0.958, 3.326, 21.932], [6.531, 5.074, 23.752], [1.024, 3.351, 15.039], [2.821, 9.294, 15.448], [1.97, 6.816, 15.29], [2.424, 3.326, 23.326], [6.391, 5.357, 15.946], [1.456, 8.037, 17.321], [0.951, 6.828, 21.939], [5.023, 8.558, 20.194], [0.949, 10.329, 21.938], [6.089, 8.844, 17.031], [2.42, 10.329, 23.328], [8.966, 8.578, 23.695], [4.037, 6.184, 17.592], [6.978, 1.411, 16.687], [3.715, 1.579, 23.701], [3.68, 3.325, 21.743], [5.837, 5.201, 17.814], [6.2, 6.829, 21.941], [1.278, 5.076, 23.752], [10.336, 8.579, 22.224], [5.091, 5.076, 22.228], [9.849, 8.823, 15.723], [9.918, 6.737, 18.11], [10.141, 8.585, 20.079], [8.922, 10.329, 21.738], [4.712, 5.147, 19.976], [4.818, 1.531, 20.135], [6.526, 8.577, 23.755], [10.032, 3.177, 18.28], [7.474, 4.87, 19.175], [1.273, 1.582, 23.753], [1.408, 1.119, 14.29], [0.107, 6.863, 16.072], [2.669, 0.876, 18.495], [3.719, 5.077, 23.697], [8.965, 1.573, 23.697], [5.117, 3.32, 17.977], [1.903, 6.296, 19.38], [9.877, 2.8, 13.873], [0.925, 1.635, 18.405], [7.87, 3.292, 16.393], [2.915, 3.081, 15.173], [10.366, 10.407, 18.056], [3.21, 1.174, 15.883], [8.349, 10.109, 13.919], [5.646, 1.319, 13.521], [4.923, 8.097, 15.417], [8.119, 9.496, 17.668], [7.756, 1.518, 18.863], [4.139, 8.632, 17.906], [4.317, 0.082, 14.025], [8.91, 0.772, 15.93], [2.019, 3.367, 19.035], [3.099, 7.611, 16.406], [1.198, 0.607, 12.651], [1.055, 7.95, 19.097], [5.56, 1.922, 15.331], [8.173, 6.384, 13.268], [7.887, 0.586, 10.358]]}, "structure_after_r2SCAN": {"cell_angstrom": [10.5, 10.5, 29.0], "elements": "Si O O Si Si Si Si O O Si Si O Si O O O O O O Si O O Si O O O O Si O Si O Si O O O O O O Si O O O Si O Si O Si Si O Si O Si Si O O Si O O O O O O O Si O Si O O O O O O O O O Hf Hf Hf O O O Hf O Hf O Hf O Hf Hf Hf O O O Hf O O Hf Hf O O Hf Hf O O O Hf O O Hf O O Hf O O O O O Hf Hf O O Hf O O Hf O O Hf Hf O O O O O O O O O O O Hf O O O O O O Ti O O O Tb Tb Ti O O O O O O O Ti Ti Ti O Ti O", "tags": "00011000001101010111011001100101111101110100111110001101111001001010101012121222221222212211211211212121112211121121212211221222211121121121112211111111111111111111111", "positions_angstrom": [[0.76, 0.581, 5.938], [4.452, 4.374, 8.104], [8.65, 3.185, 6.828], [3.57, 2.284, 11.052], [9.69, 3.613, 10.45], [4.683, 7.5, 6.638], [5.706, 1.906, 6.031], [0.191, 9.733, 6.645], [2.17, 0.05, 5.286], [8.631, 1.666, 6.238], [6.545, 7.011, 10.564], [2.711, 5.894, 9.363], [9.533, 9.768, 7.788], [8.412, 3.434, 11.473], [4.379, 6.017, 6.025], [10.065, 2.065, 10.08], [1.183, 1.844, 6.864], [9.792, 0.305, 11.98], [8.315, 5.778, 15.343], [3.804, 8.952, 14.18], [5.341, 3.475, 5.766], [5.583, 10.091, 9.443], [8.302, 2.993, 13.046], [3.704, 10.429, 7.541], [3.813, 7.754, 7.994], [4.943, 6.97, 10.35], [6.458, 10.033, 15.225], [9.352, 4.511, 7.431], [2.787, 3.875, 6.128], [9.132, 9.872, 16.545], [4.206, 8.718, 5.648], [7.278, 4.484, 15.374], [10.065, 10.03, 9.323], [1.536, 4.484, 13.471], [0.3, 4.83, 16.218], [6.191, 10.284, 12.228], [7.197, 1.58, 5.488], [7.154, 8.502, 10.762], [3.213, 4.376, 9.191], [7.101, 6.044, 11.718], [8.646, 0.603, 7.481], [3.583, 3.85, 10.662], [1.56, 3.396, 7.075], [2.054, 3.38, 8.62], [3.588, 7.247, 9.5], [7.41, 1.669, 13.344], [0.734, 5.442, 12.5], [9.438, 0.603, 10.39], [1.525, 6.724, 11.936], [7.62, 7.162, 7.787], [9.89, 1.242, 5.245], [4.726, 0.668, 8.571], [6.622, 10.023, 10.691], [2.134, 1.678, 11.482], [8.622, 8.436, 7.784], [2.322, 8.108, 11.884], [7.195, 6.537, 9.184], [3.98, 1.507, 9.705], [4.642, 2.163, 12.257], [9.582, 4.357, 9.027], [0.354, 4.46, 6.796], [2.751, 8.345, 10.338], [4.675, 0.869, 5.311], [4.265, 4.461, 6.48], [1.496, 9.382, 12.417], [3.661, 10.243, 5.916], [0.243, 4.544, 11.24], [8.454, 5.859, 7.202], [9.935, 6.127, 13.349], [5.608, 1.663, 7.648], [7.382, 4.217, 13.728], [6.298, 7.531, 6.9], [2.012, 8.725, 19.401], [6.041, 1.413, 23.475], [7.223, 8.506, 19.692], [4.603, 1.412, 21.95], [7.916, 6.711, 19.223], [9.859, 4.907, 21.945], [5.716, 10.161, 21.663], [8.486, 4.906, 23.414], [3.19, 6.667, 21.47], [9.853, 1.412, 21.947], [5.119, 0.062, 17.468], [4.601, 8.413, 21.955], [3.188, 10.165, 21.467], [7.189, 10.16, 23.048], [8.448, 3.152, 21.462], [3.351, 6.909, 19.247], [7.191, 6.66, 23.048], [7.192, 3.157, 23.046], [3.633, 8.068, 12.845], [0.672, 1.751, 16.502], [3.23, 8.417, 23.427], [8.349, 10.092, 19.346], [6.314, 6.957, 17.802], [8.441, 6.662, 21.463], [3.689, 10.074, 19.122], [8.195, 3.086, 19.356], [0.789, 8.412, 23.475], [9.436, 4.916, 19.83], [1.939, 6.662, 23.052], [0.199, 4.774, 18.24], [5.724, 3.16, 21.654], [9.663, 1.354, 19.842], [7.712, 7.862, 13.609], [3.454, 2.97, 19.259], [0.475, 3.16, 21.654], [6.047, 4.908, 23.475], [0.953, 3.274, 14.916], [2.574, 9.18, 15.237], [1.658, 6.709, 14.905], [1.94, 3.16, 23.049], [5.832, 5.082, 15.703], [1.056, 7.816, 16.944], [0.468, 6.662, 21.662], [4.546, 8.392, 19.93], [0.466, 10.163, 21.661], [5.739, 8.703, 16.788], [1.936, 10.163, 23.051], [8.482, 8.412, 23.418], [3.564, 6.052, 17.327], [6.719, 1.25, 16.513], [3.232, 1.412, 23.424], [3.197, 3.158, 21.466], [5.333, 5.018, 17.589], [5.716, 6.663, 21.664], [0.795, 4.909, 23.475], [9.853, 8.412, 21.947], [4.608, 4.909, 21.951], [9.534, 8.757, 15.445], [9.483, 6.633, 17.795], [9.68, 8.409, 19.814], [8.438, 10.162, 21.461], [4.195, 4.984, 19.676], [4.447, 1.344, 19.888], [6.042, 8.411, 23.478], [9.613, 3.08, 18.008], [7.008, 4.734, 18.93], [0.789, 1.415, 23.476], [1.434, 1.232, 14.155], [-0.26, 6.732, 15.624], [2.386, 0.971, 18.329], [3.235, 4.911, 23.42], [8.482, 1.407, 23.42], [4.705, 3.121, 17.772], [1.392, 6.258, 19.1], [9.715, 2.901, 13.762], [0.516, 1.608, 18.186], [7.491, 3.181, 16.286], [2.722, 3.094, 15.577], [10.066, 10.167, 17.867], [3.144, 1.118, 15.878], [8.167, 9.995, 13.743], [5.503, 1.176, 13.462], [4.686, 7.972, 15.186], [7.752, 9.437, 17.365], [7.353, 1.368, 18.602], [3.776, 8.49, 17.631], [4.089, 0.002, 13.864], [8.662, 0.69, 15.741], [1.527, 3.33, 18.772], [2.73, 7.456, 16.102], [1.124, 0.643, 12.551], [0.579, 7.918, 18.724], [5.3, 1.862, 15.184], [8.026, 6.229, 13.286], [7.829, 0.538, 10.308]]}, "notes_on_the_results": {"known_limit": "Where our DFT code holds a lanthanide's 4f shell in the core, it uses pslibrary's PAW files with an added f projector. That projector was set by agreement with VASP, so a repeat in VASP isn't wholly independent. "}, "run_times": ["melt and quench of 2 cells with the learned potential PET-MAD, 64 runs (167 atoms): 2,082 to 5,155 s each on 4 vCPUs (AMD EPYC, Intel Xeon).", "r²SCAN relaxation in our DFT code, 128 runs (167 atoms): 120 to 1,335 s each on 16 vCPUs (AMD EPYC, Intel Xeon).", "HSE06 single point in our DFT code, 4 runs (167 atoms): 457 to 1,070 s each on 16 vCPUs (AMD EPYC, Intel Xeon)."]}